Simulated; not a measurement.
{"formula": "Zr2Pd9Au", "space_group": "P4/mmm", "property": "plasma frequency and Fermi velocity", "method": {"name": "r²SCAN", "program": "The DFT code and BoltzTraP2 26.3.1", "known_error": "In our tests on 28 metals, its plasma frequencies missed the measured ones by 13% in the median and were mostly too high, most of all in the magnets Fe and FeSn, at 1.7 and 2.6 times the measured."}, "notes": ["BoltzTraP2 interpolated the bands from 270 irreducible k-points. The sums over the Fermi surface are at 300 K, without spin–orbit coupling. The plasma frequency is Drude's, unscreened. All electrons are taken to have one mean free path λ, which isn't calculated. Correlations that make electrons heavier are left out."], "structure": {"cell": {"a": 3.989, "c": 11.986}, "sites": [["Zr", "2g", 0, 0, 0.3286], ["Pd", "1c", 0.5, 0.5, 0], ["Pd", "2e", 0, 0.5, 0.5], ["Pd", "2h", 0.5, 0.5, 0.3358], ["Pd", "4i", 0, 0.5, 0.1711], ["Au", "1a", 0, 0, 0]], "relaxed_in": "r²SCAN", "starting_structure": "a calculated one from the Alexandria database"}, "values": {"plasma_frequency_eV": 3.84, "rms_fermi_velocity_1e5_m_per_s": 5.79, "resistivity_times_mean_free_path_1e-16_ohm_m2": 21.8, "lowest_plasma_frequency_eV": 1.87, "highest_plasma_frequency_eV": 4.52, "resistivity_times_mean_free_path_along_best_axis_1e-16_ohm_m2": 16.1, "resistivity_times_mean_free_path_along_worst_axis_1e-16_ohm_m2": 72.9}, "ground_state": {"method": "r²SCAN", "program": "dft", "energy_above_hull_meV_per_atom": 0, "magnetic_order": "none"}, "notes_on_the_results": {"notes": ["The plasma frequency is 4.52 eV in the ab plane and 1.87 along c, with a root mean square of 3.84. On their own k-mesh, these sums have 0.27 states per eV and atom at the Fermi level.", "The resistivity times λ is 16.1 × 10⁻¹⁶ Ω m² in the ab plane and 72.9 along c, with a harmonic mean of 21.8."]}, "run_times": {"this_property": ["r²SCAN single point with band energies (12 atoms, 256 k-points, bands at 50 k-points): 27 s on 4 vCPUs (AMD EPYC).", "r²SCAN single point with band energies, 4 runs (12 atoms, 256 k-points): from 10 s (bands at 126 k-points) to 27 s (bands at 320 k-points) on 16 vCPUs (AMD EPYC), summing to 73 s.", "BoltzTraP2, band interpolation and Boltzmann transport, 3 runs (12 atoms, 8 bands): from 6 s (50 irreducible k-points) to 7 s (270 irreducible k-points) on 4 vCPUs (AMD EPYC), summing to 19 s.", "Together these used 23 vCPU-minutes."]}}